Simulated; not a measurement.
{"formula": "LaTmS3", "space_group": "P2_1/m", "property": "orbital make-up of the electronic states", "method": {"name": "r²SCAN, with Löwdin's projections of the states", "program": "our DFT code", "known_error": "In our tests on 61 crystals, our DFT code and VASP agreed within 0.05 eV on a centre and 1 point on a share nine times in ten, but another choice of orbitals often changes a share by 10 to 60% of itself, and typically moves a centre by 0.1 eV, or by 0.3 for an early metal's d and 0.7 for a metal's p."}, "notes": ["Our DFT code projects the states on free atoms' orbitals, made orthogonal by Löwdin's method, and our own script averages over energy, so counts and shares are approximate.", "A shell's centre is the mean energy of the middle 80% of its filled states, over all its element's atoms, and its marks are the means around their 10% and 90% points. Its count includes its share of the bonds, so a formally empty shell has one too.", "The shares of the highest filled and the lowest empty state are means over any states that are degenerate with them. Those within 0.3 eV can differ, since a flatter band nearby can outweigh that state.", "The rest of the states lies in shells that aren't named, such as most elements' outer s, or in no orbital, as between the atoms. Most metals' empty p shells aren't projected on, so their neighbours' counts and shares take in part of that weight.", "The d shells of La and Tm are wide enough to take in part of the neighbours' states, so their weight in the filled states can be too high.", "The f shell of La is empty in the free atom, so its count is mixed in from other states, and its weight in the filled states depends much on the projection.", "r²SCAN puts the empty f levels of La too low, so their share of the lowest empty states can be too high.", "The remaining notes are on the crystal's structure and ground state.", "A real form can lie above another if it is made at high pressure or temperature. DFT can also misrank two forms, as r²SCAN puts rutile above anatase, and hcp Co above bcc.", "Tm is calculated as trivalent, with its 4f electrons held in the core, so their moment and levels are left out. Its PAW file is pslibrary's, regenerated with an added f projector that was set by agreement with VASP.", "Tm's empty 4f level may really lie below the conduction band, and narrow the gap."], "structure": {"cell": {"a": 11.059, "b": 3.995, "c": 21.567, "beta": 101.27}, "sites": [["La", "2e", 0.0912, 0.25, 0.3656], ["La", "2e", 0.2, 0.25, 0.0359], ["La", "2e", 0.3098, 0.25, 0.2339], ["La", "2e", 0.699, 0.25, 0.2654], ["Tm", "2e", 0.028, 0.25, 0.8497], ["Tm", "2e", 0.1828, 0.25, 0.5465], ["Tm", "2e", 0.4472, 0.25, 0.9168], ["Tm", "2e", 0.5219, 0.25, 0.5867], ["S", "2e", 0.0349, 0.25, 0.2296], ["S", "2e", 0.1253, 0.25, 0.6618], ["S", "2e", 0.2535, 0.25, 0.8262], ["S", "2e", 0.3659, 0.25, 0.4648], ["S", "2e", 0.4564, 0.25, 0.1342], ["S", "2e", 0.4922, 0.25, 0.7192], ["S", "2e", 0.6414, 0.25, 0.0138], ["S", "2e", 0.6566, 0.25, 0.4022], ["S", "2e", 0.7463, 0.25, 0.6716], ["S", "2e", 0.7954, 0.25, 0.8648], ["S", "2e", 0.9127, 0.25, 0.534], ["S", "2e", 0.9424, 0.25, 0.058]], "relaxed_in": "r²SCAN", "starting_structure": "a calculated one from the Materials Project"}, "values": {"filled_shells": {"La 5d": {"electrons_per_atom": 1.7, "centre_eV": null, "lower_mark_eV": null, "upper_mark_eV": -1.3}, "La 4f": {"electrons_per_atom": 0.2, "centre_eV": -1.73, "lower_mark_eV": -4.7, "upper_mark_eV": -0.7}, "Tm 5d": {"electrons_per_atom": 1.8, "centre_eV": null, "lower_mark_eV": null, "upper_mark_eV": -1.2}, "S 3p": {"electrons_per_atom": 4.7, "centre_eV": -2.18, "lower_mark_eV": -3.7, "upper_mark_eV": -0.8}}, "shares_within_0.3_eV_of_the_valence_band_top_percent": {"S 3p": 91, "Tm 5d": 2, "La 5d": 2, "La 4f": 1, "the rest": 3}, "shares_within_0.3_eV_of_the_conduction_band_bottom_percent": {"La 5d": 57, "Tm 5d": 25, "S 3p": 7, "La 4f": 5, "the rest": 7}, "shares_of_the_highest_filled_state_percent": {"S 3p": 95, "Tm 5d": 1, "La 4f": 1, "La 5d": 1, "the rest": 2}, "shares_of_the_lowest_empty_state_percent": {"La 5d": 58, "Tm 5d": 27, "S 3p": 5, "La 4f": 3, "the rest": 7}}, "ground_state": {"method": "r²SCAN", "program": "our DFT code", "energy_above_hull_meV_per_atom": 6, "magnetic_order_without_4f_moments": "none"}, "notes_on_the_results": {"notes": ["Part of La 5d lies far down, among the s bands, which pull its lower mark down to −11.8 eV, and can pull its centre too, which comes out at −3.58 eV, so neither is given as a value.", "Part of Tm 5d lies far down, among the s bands, which pull its lower mark down to −11.8 eV, and can pull its centre too, which comes out at −3.76 eV, so neither is given as a value.", "Energies are from the valence-band top, and states are counted down to −12 eV, or −17 for La 5d, Tm 5d and S 3p. A shell may have gaps between its marks, so its centre is a mean and needn't be a level. Weight in a distant band can pull a mark far out, and the centre too.", "The remaining notes are on the crystal's structure and ground state.", "The crystal lies 6 meV per atom above another structure of this formula, a measured one (COD 4001294) in space group Pnma.", "At its size, the gap in r²SCAN is typically 20 to 40% too narrow, by our tests, and can be under half the real one."]}, "run_times": {"this_property": ["Our DFT code, r²SCAN single point with density of states (40 atoms, 63 k-points, 210-point k-mesh for the density of states): 3.1 min on 16 vCPUs (AMD EPYC)."]}}